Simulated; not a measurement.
{"formula": "HfB2", "space_group": "P6/mmm", "property": "the elastic constants, and the bulk, shear and Young's moduli", "method": {"name": "small strains, starting from the crystal as relaxed in vdW-DF2", "program": "VASP 6.6.1", "run_in": "vdW-DF2", "as_run": ["VASP strained the relaxed crystal, in vdW-DF2."], "in_general": "The cell is strained slightly along each independent direction, its atoms are relaxed, and the elastic constants are read from the stresses, in the ground state's own method and magnetic order. The moduli are Hill's means for a dense polycrystal at 0 K. They say how a perfect crystal gives at first, and nothing of when it yields or breaks. Our DFT code, VASP or ABINIT gives the forces and stresses, and our own scripts fit the constants to them. Outside our DFT code they also relax the atoms, and they correct VASP's stress for its cutoff."}, "notes": ["VASP strained the relaxed crystal, in vdW-DF2."], "values": {"bulk_modulus_in_GPa": 232, "shear_modulus_in_GPa": 212, "Young's_modulus_in_GPa": 487}, "structure": {"cell": {"a": 3.161, "c": 3.583}, "sites": [["Hf", "1a", 0, 0, 0], ["B", "2d", "1/3", "2/3", 0.5]], "relaxed_in": "vdW-DF2", "starting_structure": "a measured one from the Crystallography Open Database"}, "notes_on_the_results": {"notes": ["Elastic constants in GPa (atoms relaxed under strains of about 2%, x along a and y in the plane of a and b): C₁₁ = 543, C₁₂ = 73.5, C₁₃ = 119, C₃₃ = 392, C₄₄ = 225.", "A polycrystal, by Hill's mean: bulk modulus 232 GPa, shear modulus 212 GPa, Young's modulus 487 GPa, Poisson's ratio 0.15."]}, "run_times": {"this_calculation": ["The learned potential PET-OMat, finite-difference Hessian to precondition DFT's relaxation, 4 runs (3 atoms): 1 to 11 s each on 4 vCPUs, summing to 21 s.", "VASP, vdW-DF2 relaxation in a fixed cell for the elastic constants, 4 runs (3 atoms, 11,109 k-points): from 24 s (1 step) to 4.4 min (2 steps) on 16 vCPUs, summing to 8.1 min.", "Together these used 2.2 vCPU-hours."]}}